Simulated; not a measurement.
{"formula": "La3AlTiS7", "space_group": "P6_3", "property": "surface energy and band edges", "of": {"face": "(1 0 -1 1)", "terminations": ["S, with half a plane of S at 0.26 Å and Ti at 0.81 Å beneath it as cut", "AlS, with half a plane of S at 0.28 Å, S at 0.39 Å and La at 0.68 Å beneath it as cut"]}, "method": {"name": "r²SCAN on a slab", "program": "dft"}, "notes": ["Those differ slightly, which adds to the error of any difference between the runs, and can by itself fail a check.", "The cut isn't flat, but goes round some atoms.", "The cut breaks 7.3 La–S (2.90 to 3.12 Å), 2.7 Ti–S (2.53 to 2.57 Å), 1.8 Al–S (2.24 Å), 1.8 La–Ti (3.47 Å) and 0.9 Ti–Ti (3.15 Å) bonds per nm², for the two new faces together.", "The slab's two sides differ, so its energy and stress are their means, and any pair of numbers is in the order of the terminations.", "The slab is bare and stoichiometric. A learned potential (PET-OMat) chose its cut.", "The remaining notes are on the crystal's structure and ground state.", "r²SCAN can choose the wrong magnetic order, or give one to a crystal that really has none."], "caution": "Some of these results are doubtful; see the notes after them.", "structure": {"cell": {"a": 10.115, "c": 6.29}, "sites": [["La", "6c", 0.1485, 0.3773, 0], ["Al", "2b", "1/3", "2/3", 0.424], ["Ti", "2a", 0, 0, 0.324], ["S", "2b", "1/3", "2/3", 0.7794], ["S", "6c", 0.0921, 0.2276, 0.5766], ["S", "6c", 0.0994, 0.5765, 0.2812]], "relaxed_in": "r²SCAN", "starting_structure": "a calculated one from the Materials Project", "slab": {"atoms": 96, "thickness_A": 20.4, "surface_cell": {"a": 10.13, "b": 11.87, "gamma": 114.8}}}, "values": {"mean_surface_energy_J_per_m2": null, "ionisation_energy_eV": null, "electron_affinity_eV": null}, "ground_state": {"method": "r²SCAN", "program": "dft", "energy_above_hull_meV_per_atom": 0, "magnetic_order": "ferromagnetic", "kind_of_order_is_decided_in_this_method": false}, "notes_on_the_results": {"notes": ["As cut, the slab seems to have an electric field inside, from a polar cut or from charge that passes between its sides, and it wasn't relaxed. Another termination of this face needn't have one. Such a field tilts a slab's levels, and makes its energy depend on its thickness. So its figures are unreliable, and none is given as a value.", "The remaining notes are on the crystal's structure and ground state.", "The crystal's relaxation moved far from the starting structure.", "The magnetic order is undecided, since the lowest states are too close to rank with confidence.", "A distortion to a lower symmetry strains the crystal by up to 0.5% and shifts atoms by up to 0.05 Å, which is averaged out in the structure that is given.", "Calculated moments can open a gap as narrow as this crystal's in one that is really a metal, as r²SCAN's do in TaSe₂, though a real gap may also be wider."], "on_the_method": {"known_error": "None applies, since it gives no value."}}, "run_times": {"this_property": ["The learned potential PET-OMat, first guess at the structure, which DFT may not use (24 atoms): 17 s on 4 vCPUs (AMD EPYC).", "The learned potential PET-OMat, screening and relaxations of candidate slabs, 4 runs: from 52 s (at most 96 atoms, 1 face) to 3.9 min (at most 96 atoms, 13 faces) on 16 vCPUs, summing to 8.2 min.", "r²SCAN relaxation in a fixed cell, 6 runs (spin-polarised, cell with vacuum): from 2.3 min (48 atoms, 12 k-points, 6 steps) to 12 min (96 atoms, 6 k-points, 7 steps) on 16 vCPUs (AMD EPYC), summing to 35 min.", "r²SCAN relaxation in a fixed cell (96 atoms, 16 k-points, spin-polarised, cell with vacuum, 5 steps): 11 min on 32 vCPUs (AMD EPYC).", "r²SCAN single point, 13 runs (spin-polarised): from 39 s (24 atoms, 60 k-points) to 9.7 min (96 atoms, 9 k-points, cell with vacuum) on 16 vCPUs (AMD EPYC), summing to 36 min.", "r²SCAN single point with band energies, 3 runs (spin-polarised): from 32 s (24 atoms, 45 k-points, bands at 1 k-point) to 11 min (96 atoms, 10 k-points, bands at 14 k-points, cell with vacuum) on 16 vCPUs (AMD EPYC), summing to 17 min.", "r²SCAN single point with band energies (24 atoms, 12 k-points, bands at 1 k-point, spin-polarised): 53 s on 4 vCPUs (AMD EPYC).", "HSE06 single point with band energies (24 atoms, 12 k-points, bands at 5 k-points, spin-polarised): 2.7 min on 16 vCPUs (AMD EPYC).", "HSE06 single point, with its SCF unconverged, 2 runs (72 atoms, 3 k-points, spin-polarised, cell with vacuum): 14 to 26 min each on 32 vCPUs (AMD EPYC).", "HSE06 single point (48 atoms, 6 k-points, spin-polarised, cell with vacuum): 2.2 h on 16 vCPUs (AMD EPYC).", "r²SCAN single point, 3 runs (96 atoms, 30 k-points, spin-polarised, cell with vacuum): 69 to 98 min each on 32 vCPUs (AMD EPYC), summing to 4.0 h.", "r²SCAN single point (24 atoms, 390 k-points, spin-polarised): 6.9 min on 16 vCPUs (AMD EPYC).", "r²SCAN single point with band energies (96 atoms, 30 k-points, bands at 14 k-points, spin-polarised, cell with vacuum): 79 min on 32 vCPUs (AMD EPYC).", "HSE06 single point, unfinished (72 atoms, 4 k-points, spin-polarised, cell with vacuum): 5.0 h on 32 vCPUs (AMD EPYC).", "Together these used 422 vCPU-hours.", "These runs were for 4 cuts of its faces together."]}}